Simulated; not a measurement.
{"series": "The ions of MoHₙCl4, in the gas", "what_changes": "the number of H ligands, n", "about": "These values are gathered from the members' own records, and the series may have further members that aren't given here. A pair of members is compared in the methods that have both. The methods disagree on it if two put it in opposite orders, each by more than any stated margin, and it's otherwise too close to tell if one is within that margin. Signs are counted likewise. A percentage is null where the mean size is within the margin. Agreement between methods doesn't show that they're right.", "quantities": [{"quantity": "the vertical ionisation energy, in eV", "methods_and_checks": ["Single points in PySCF, in a triple-zeta basis with diffuse functions (quadruple zeta for CCSD(T)), on ωB97X-D3(BJ) structures, with a shared spin–orbit shift and, unless the value is vertical, zero-point energy. A member may never have been made. The check that follows covers only the members that are marked as within it. On 24 measured vertical ionisation energies of transition metals' compounds (d⁰ and d¹⁰ halides and oxides, metallocenes and two carbonyls), ωB97M-V is off by a mean of 0.22 eV (2.3%), which passes the limit of 5% that was set beforehand, as do its trends."], "members": [{"member": "MoCl4", "ωB97M-V": 9.15, "PBE0-D3(BJ)": 8.98, "r²SCAN-D4": 8.7, "B2GP-PLYP-D3(BJ)": 8.69, "CCSD(T)": 8.89}, {"member": "MoHCl4", "ωB97M-V": 9.04, "PBE0-D3(BJ)": 8.83, "r²SCAN-D4": 8.53, "B2GP-PLYP-D3(BJ)": 8.51, "CCSD(T)": 8.73}, {"member": "MoH2Cl4", "ωB97M-V": 10.39, "PBE0-D3(BJ)": 10.06, "r²SCAN-D4": 9.8, "B2GP-PLYP-D3(BJ)": 10.05, "CCSD(T)": 10.25}], "agreement": {"margin": 0.05, "all methods": {"on_each_member's_sign": {"agree": 3, "disagree": 0}, "on_each_pair's_order": {"agree": 3, "disagree": 0}}, "PBE0-D3(BJ) against ωB97M-V": {"on_each_member's_sign": {"agree": 3, "disagree": 0}, "on_each_pair's_order": {"agree": 3, "disagree": 0}, "mean_difference": -0.237, "mean_absolute_difference_as_percent_of_the_mean_size": 2.5, "mean_absolute_difference_in_changes_between_members_as_percent_of_their_mean_size": 11.9}, "r²SCAN-D4 against ωB97M-V": {"on_each_member's_sign": {"agree": 3, "disagree": 0}, "on_each_pair's_order": {"agree": 3, "disagree": 0}, "mean_difference": -0.517, "mean_absolute_difference_as_percent_of_the_mean_size": 5.4, "mean_absolute_difference_in_changes_between_members_as_percent_of_their_mean_size": 10.4}, "B2GP-PLYP-D3(BJ) against ωB97M-V": {"on_each_member's_sign": {"agree": 3, "disagree": 0}, "on_each_pair's_order": {"agree": 3, "disagree": 0}, "mean_difference": -0.443, "mean_absolute_difference_as_percent_of_the_mean_size": 4.7, "mean_absolute_difference_in_changes_between_members_as_percent_of_their_mean_size": 14.1}, "CCSD(T) against ωB97M-V": {"on_each_member's_sign": {"agree": 3, "disagree": 0}, "on_each_pair's_order": {"agree": 3, "disagree": 0}, "mean_difference": -0.237, "mean_absolute_difference_as_percent_of_the_mean_size": 2.5, "mean_absolute_difference_in_changes_between_members_as_percent_of_their_mean_size": 12.6}}}, {"quantity": "the adiabatic ionisation energy, in eV", "methods_and_checks": ["Single points in PySCF, in a triple-zeta basis with diffuse functions (quadruple zeta for CCSD(T)), on ωB97X-D3(BJ) structures, with a shared spin–orbit shift and, unless the value is vertical, zero-point energy. A member may never have been made. Each ion has the lowest form that any start reached. Other isomers weren't searched for, and may lie lower. The check that follows covers only the members that are marked as within it. On 23 measured adiabatic ionisation energies of transition metals' compounds (small oxides, carbonyls, Cp compounds and three monofluorides), ωB97M-V is off by a mean of 0.22 eV (2.9%), which passes the limit of 5% that was set beforehand, as do its trends."], "members": [{"member": "MoCl4", "ωB97M-V": 8.97, "PBE0-D3(BJ)": 8.8, "r²SCAN-D4": 8.61, "B2GP-PLYP-D3(BJ)": 8.61, "CCSD(T)": 8.79}, {"member": "MoHCl4", "note": "MoHCl4⁺ has 1 stretched or broken Mo–H bond (2.94 Å) and 1 new Cl–H contact at a bonding distance (1.29 Å). So this value isn't comparable with an intact ion's.", "ωB97M-V": 8.07, "PBE0-D3(BJ)": 8.14, "r²SCAN-D4": 8.28, "B2GP-PLYP-D3(BJ)": 8.22, "CCSD(T)": 8.23}, {"member": "MoH2Cl4", "note": "MoH2Cl4⁺ has 2 stretched or broken Mo–H bonds (3.34, 3.35 Å) and 1 new H–H contact at a bonding distance (0.75 Å). Without the long bonds, its pieces are MoCl4 (Hirshfeld charge +0.98) and H2 (Hirshfeld charge +0.02). So this value isn't comparable with an intact ion's.", "ωB97M-V": 7.21, "PBE0-D3(BJ)": 7.19, "r²SCAN-D4": 7.15, "B2GP-PLYP-D3(BJ)": 7.1, "CCSD(T)": 7.27}], "agreement": {"margin": 0.05, "all methods": {"on_each_member's_sign": {"agree": 3, "disagree": 0}, "on_each_pair's_order": {"agree": 3, "disagree": 0}}, "PBE0-D3(BJ) against ωB97M-V": {"on_each_member's_sign": {"agree": 3, "disagree": 0}, "on_each_pair's_order": {"agree": 3, "disagree": 0}, "mean_difference": -0.04, "mean_absolute_difference_as_percent_of_the_mean_size": 1.1, "mean_absolute_difference_in_changes_between_members_as_percent_of_their_mean_size": 13.6}, "r²SCAN-D4 against ωB97M-V": {"on_each_member's_sign": {"agree": 3, "disagree": 0}, "on_each_pair's_order": {"agree": 3, "disagree": 0}, "mean_difference": -0.07, "mean_absolute_difference_as_percent_of_the_mean_size": 2.6, "mean_absolute_difference_in_changes_between_members_as_percent_of_their_mean_size": 32.4}, "B2GP-PLYP-D3(BJ) against ωB97M-V": {"on_each_member's_sign": {"agree": 3, "disagree": 0}, "on_each_pair's_order": {"agree": 3, "disagree": 0}, "mean_difference": -0.107, "mean_absolute_difference_as_percent_of_the_mean_size": 2.6, "mean_absolute_difference_in_changes_between_members_as_percent_of_their_mean_size": 29.0}, "CCSD(T) against ωB97M-V": {"on_each_member's_sign": {"agree": 3, "disagree": 0}, "on_each_pair's_order": {"agree": 3, "disagree": 0}, "mean_difference": 0.0133, "mean_absolute_difference_as_percent_of_the_mean_size": 1.6, "mean_absolute_difference_in_changes_between_members_as_percent_of_their_mean_size": 19.3}}}, {"quantity": "the adiabatic electron affinity, in eV", "methods_and_checks": ["Single points in PySCF, in a triple-zeta basis with diffuse functions (quadruple zeta for CCSD(T)), on ωB97X-D3(BJ) structures, with a shared spin–orbit shift and, unless the value is vertical, zero-point energy. A member may never have been made. Each ion has the lowest form that any start reached. Other isomers weren't searched for, and may lie lower. The check that follows covers only the members that are marked as within it. On 36 measured adiabatic electron affinities of transition metals' compounds (mostly oxides and carbonyls, with only two halides), ωB97M-V is off by a mean of 0.20 eV (9.8%), which passes the limit of 12% that was set beforehand, as do its trends."], "members": [{"member": "MoCl4", "ωB97M-V": 2.92, "PBE0-D3(BJ)": 2.69, "r²SCAN-D4": 2.51, "B2GP-PLYP-D3(BJ)": 2.66, "CCSD(T)": 2.83}, {"member": "MoHCl4", "ωB97M-V": 3.69, "PBE0-D3(BJ)": 3.44, "r²SCAN-D4": 3.29, "B2GP-PLYP-D3(BJ)": 3.39, "CCSD(T)": 3.55}, {"member": "MoH2Cl4", "note": "MoH2Cl4⁻ has 1 new H–H contact at a bonding distance (0.83 Å). So this value isn't comparable with an intact ion's. ωB97M-V is 0.36 eV from CCSD(T) for this value, so the main value is unsure. In ωB97M-V the neutral is 0.92 eV lower at the anion's structure than at its own, so it has a lower form.", "ωB97M-V": 4.36, "PBE0-D3(BJ)": 3.96, "r²SCAN-D4": 3.62, "B2GP-PLYP-D3(BJ)": 3.79, "CCSD(T)": 4.0}], "agreement": {"margin": 0.05, "all methods": {"on_each_member's_sign": {"agree": 3, "disagree": 0}, "on_each_pair's_order": {"agree": 3, "disagree": 0}}, "PBE0-D3(BJ) against ωB97M-V": {"on_each_member's_sign": {"agree": 3, "disagree": 0}, "on_each_pair's_order": {"agree": 3, "disagree": 0}, "mean_difference": -0.293, "mean_absolute_difference_as_percent_of_the_mean_size": 8.0, "mean_absolute_difference_in_changes_between_members_as_percent_of_their_mean_size": 11.8}, "r²SCAN-D4 against ωB97M-V": {"on_each_member's_sign": {"agree": 3, "disagree": 0}, "on_each_pair's_order": {"agree": 3, "disagree": 0}, "mean_difference": -0.517, "mean_absolute_difference_as_percent_of_the_mean_size": 14.1, "mean_absolute_difference_in_changes_between_members_as_percent_of_their_mean_size": 23.6}, "B2GP-PLYP-D3(BJ) against ωB97M-V": {"on_each_member's_sign": {"agree": 3, "disagree": 0}, "on_each_pair's_order": {"agree": 3, "disagree": 0}, "mean_difference": -0.377, "mean_absolute_difference_as_percent_of_the_mean_size": 10.3, "mean_absolute_difference_in_changes_between_members_as_percent_of_their_mean_size": 21.5}, "CCSD(T) against ωB97M-V": {"on_each_member's_sign": {"agree": 3, "disagree": 0}, "on_each_pair's_order": {"agree": 3, "disagree": 0}, "mean_difference": -0.197, "mean_absolute_difference_as_percent_of_the_mean_size": 5.4, "mean_absolute_difference_in_changes_between_members_as_percent_of_their_mean_size": 18.8}}}, {"quantity": "the peak of the total cross section for ionisation by electrons, in Å²", "methods_and_checks": ["The binary-encounter-Bethe (BEB) model, on PySCF's Hartree–Fock orbitals with its threshold moved to DFT's ionisation energy, or on G₀W₀'s levels from ωB97X-D3(BJ). Both have core potentials beyond Ne. On 1 measured peak cross section of a transition metal's compound, BEB on Hartree–Fock's levels is off by 0.30 Å² (2.0%), but that is too few to judge."], "members": [{"member": "MoCl4", "BEB on Hartree–Fock's levels": 15.7, "BEB on G₀W₀'s levels": 18.2}, {"member": "MoHCl4", "BEB on Hartree–Fock's levels": 16.1, "BEB on G₀W₀'s levels": 18.9}, {"member": "MoH2Cl4", "BEB on Hartree–Fock's levels": 16.8, "BEB on G₀W₀'s levels": 19.7}], "agreement": {"BEB on G₀W₀'s levels against BEB on Hartree–Fock's levels": {"on_each_member's_sign": {"agree": 3, "disagree": 0}, "on_each_pair's_order": {"agree": 3, "disagree": 0}, "mean_difference": 2.73, "mean_absolute_difference_as_percent_of_the_mean_size": 16.9, "mean_absolute_difference_in_changes_between_members_as_percent_of_their_mean_size": 36.4}}}, {"quantity": "the mean static electronic polarisability, in Å³", "methods_and_checks": ["ωB97M-V without its VV10 term, in PySCF, with all electrons in x2c-TZVPPall and diffuse functions. The polarisability is the electronic part alone, from the dipole in small static fields. The check that follows covers only the members that are marked as within it. On 16 measured polarisabilities (of hydrides, halides, three metallocenes and OsO4), ωB97M-V is off by a mean of 0.31 Å³ (3.6%), which passes the limit of 6% that was set beforehand, as do its trends."], "members": [{"member": "MoCl4", "ωB97M-V": 15.2}, {"member": "MoHCl4", "ωB97M-V": 16.2}, {"member": "MoH2Cl4", "ωB97M-V": 16.6}]}]}